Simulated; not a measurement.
{"material": "amorphous SiO₂/largely crystalline HfO₂ with an oxide layer of 75% Eu and 25% Ga", "family": "dipole layers between amorphous silica and largely crystalline hafnia", "design": {"dopant": "Ga", "codopant": "Eu", "share": 75}, "added_cations_1e14_per_cm2": {"Eu": 5.44, "Ga": 1.81}, "method": "Learned potentials made this structure. NEP89 quenched the two films, and PET-MAD relaxed them, and then, with every mass set to 25 u, melted the middle of the stack at 5000 K, held it at 3200 K for 4.5 ps, cooled it to 1400 K in 9 ps and then to 100 K, and relaxed it. r²SCAN in VASP at 420 eV (PAW, Γ point, dipole correction) then relaxed it for up to 12 steps, towards 0.12 eV/Å. Atoms tagged 0 stayed where the potentials put them, and those tagged 2 moved as one body. A threshold shift is the vacuum step of a blank, which is the same stack with a layer of HfO₂, less this stack's. The learned potential is poor for open 4f shells, so it melted Y in place of Eu, and only the DFT relaxation tells the two apart. There Eu is trivalent, with its 4f electrons held in the core, so their levels are left out of the gap. Our DFT code has no PAW file of Eu, Gd or Yb with 4f in the core, so VASP calculated these cells. The undoped ones are our DFT code's.", "check_against_measurements": "This method missed its check: for six elements, differences between mean shifts were 0.32 V off, where 0.25 was allowed and predicting no change gives 0.44. That supports a large change's direction, and not its size. The other quantities are unchecked. No measured shift was compared for Eu. No measured shift was compared for Ga.", "limits": "There is no silicon channel, gate metal or fixed charge, and the layer was put at the interface by hand. The potentials have no explicit long-range electrostatics. PET-MAD's energies favour large dipoles more than r²SCAN's do, so it probably exaggerates differences between layers. The slab's free faces can set its gap. The melt's height is fixed by an assumed volume for each oxide, which the added thickness mostly repeats.", "note": "This is one small glass. Its step scatters from glass to glass by 0.6 to 1.2 V, depending on the layer, so only the mean of many is a prediction. A state's shares are of its weight inside VASP's PAW spheres, and another division would give other shares.", "zero_of_the_shifts": "The blank only adds HfO₂ to HfO₂, which should shift nothing, yet its vacuum step lies 0.26 ± 0.05 V from that of the stack with no layer, for an unknown cause. So the zero of these shifts is unsure by about that much, and those from the blank were mostly more negative than the measured ones.", "threshold_shift_of_all_cells_V": {"mean": -0.338, "standard_error": 0.074, "cells": 128, "mean_from_the_stack_with_no_layer": -0.073}, "r2SCAN": {"vacuum_step_hafnia_less_silica_eV": -0.61, "slab_gap_eV": 3.848, "highest_filled_state_shares": {"O": 0.92, "Si": 0.0, "Hf": 0.04, "Eu": 0.02, "Ga": 0.01}, "lowest_empty_state_shares": {"O": 0.15, "Si": 0.0, "Hf": 0.85, "Eu": 0.01, "Ga": 0.0}, "threshold_shift_V": -0.975, "largest_force_left_eV_per_angstrom": 0.141, "dopants": {"Eu": {"effective_coordination_number": 5.61, "oxygen_bond_angstrom": 2.328, "share_of_its_oxygens_on_Si": 0.33, "share_of_its_oxygens_on_Hf": 0.7}, "Ga": {"effective_coordination_number": 3.56, "oxygen_bond_angstrom": 1.83, "share_of_its_oxygens_on_Si": 0.75, "share_of_its_oxygens_on_Hf": 0.12}}, "Si_O_Si_bridges": 42, "oxygens_on_one_Si": 12, "O_O_bonds": 0}, "structure_from_the_learned_potentials": {"cell_angstrom": [10.5, 10.5, 29.0], "elements": "O O Si O O O O Si O O O Si O O O Si O Si Si O O O O O O O Si O Si Si O O O Si O O Si O Si O Si O O O O Si O O Si O Si O O O O Si O O Si O O Si Si O O Si Si O Si Si O O O Hf O Hf O Hf Hf Hf Hf Hf O O O O O Hf O O O O O O O Hf O Hf O Hf O Hf O O Hf O Hf O Hf O O O Hf O O O O Hf O O O O O Hf O Hf Hf O O O Hf O Hf O O O O Hf O Hf O O O O O O Eu Ga Eu O O O O Eu Eu O Ga O Eu Eu O O O O", "tags": "01110110011110011111010011011001010100000110011000001100011110110000110111122212122222121112121122212221112212111122212212121121121111112222212111111111111111111111", "positions_angstrom": [[8.967, 6.445, 8.362], [4.276, 5.245, 12.397], [5.717, 2.02, 12.912], [5.09, 6.611, 10.034], [9.405, 0.626, 8.248], [9.128, 5.028, 10.464], [2.522, 10.48, 15.043], [9.169, 3.607, 6.493], [5.308, 5.463, 5.534], [5.477, 2.144, 11.294], [9.603, 6.234, 12.667], [8.466, 6.064, 11.526], [3.382, 7.554, 14.699], [7.286, 8.563, 8.125], [1.901, 3.538, 7.775], [2.287, 8.626, 11.174], [0.67, 8.719, 11.244], [2.018, 4.314, 9.155], [10.332, 9.699, 10.255], [9.814, 8.713, 9.069], [4.008, 9.13, 7.614], [3.578, 4.74, 9.351], [6.119, 5.39, 7.967], [0.86, 5.498, 9.035], [2.904, 9.436, 9.926], [0.82, 0.527, 10.208], [3.455, 10.267, 8.61], [7.081, 5.653, 12.152], [3.993, 8.454, 13.587], [6.698, 5.622, 6.415], [3.082, 10.198, 5.452], [2.781, 7.085, 11.168], [2.336, 0.606, 7.786], [0.07, 6.204, 13.974], [7.866, 4.524, 6.068], [6.793, 0.893, 13.26], [9.377, 0.523, 6.621], [7.292, 7.122, 6.059], [1.704, 3.716, 6.172], [3.676, 7.601, 5.319], [1.979, 0.696, 6.191], [2.72, 9.168, 12.699], [5.498, 0.178, 18.283], [3.804, 6.419, 7.499], [4.608, 0.813, 9.133], [4.016, 0.532, 14.685], [7.16, 1.474, 9.432], [8.884, 2.026, 6.168], [8.414, 7.812, 9.036], [9.402, 3.874, 8.078], [4.685, 5.792, 8.69], [0.396, 0.261, 6.043], [1.628, 3.235, 10.302], [0.993, 2.1, 12.427], [2.661, 4.949, 5.609], [9.754, 5.168, 8.983], [0.123, 4.007, 5.81], [1.63, 6.206, 17.329], [8.707, 1.164, 9.652], [4.969, 7.78, 12.433], [8.112, 7.487, 10.645], [7.172, 8.71, 6.492], [0.63, 2.042, 10.876], [5.974, 10.018, 10.846], [8.358, 9.813, 6.122], [4.127, 9.036, 5.998], [3.829, 6.07, 5.916], [2.122, 2.226, 5.615], [4.306, 6.562, 11.468], [5.796, 0.953, 10.212], [5.762, 9.239, 5.826], [8.896, 10.373, 10.742], [4.396, 8.577, 17.422], [5.608, 5.127, 19.359], [5.935, 3.378, 13.711], [3.862, 9.38, 22.146], [0.36, 5.499, 23.626], [2.109, 1.544, 23.25], [9.014, 0.207, 19.312], [7.357, 4.136, 22.156], [6.031, 8.616, 18.704], [2.11, 6.796, 23.254], [9.1, 5.546, 21.675], [7.362, 7.944, 23.681], [9.098, 0.296, 21.663], [0.36, 7.942, 23.677], [2.234, 3.804, 18.115], [0.359, 4.133, 22.152], [6.921, 7.082, 19.752], [9.551, 8.673, 19.261], [9.117, 0.386, 17.333], [5.613, 8.266, 21.866], [3.751, 1.377, 19.912], [2.109, 5.545, 21.671], [4.59, 1.369, 15.914], [8.672, 9.46, 15.867], [7.357, 2.691, 23.679], [7.359, 9.382, 22.147], [9.106, 3.02, 21.863], [8.877, 6.772, 19.908], [9.109, 8.266, 21.862], [0.358, 9.381, 22.148], [7.354, 0.249, 23.621], [0.593, 4.024, 20.063], [3.444, 10.055, 18.403], [0.651, 6.819, 19.743], [9.105, 1.545, 23.249], [5.608, 3.019, 21.865], [2.028, 2.374, 19.636], [5.611, 5.548, 21.673], [5.342, 3.148, 18.425], [7.802, 1.826, 19.422], [3.884, 2.894, 17.007], [4.033, 9.153, 20.024], [3.861, 0.246, 23.62], [2.111, 3.016, 21.86], [0.36, 2.689, 23.672], [5.795, 1.409, 19.724], [5.607, 0.296, 21.661], [3.86, 7.941, 23.677], [7.423, 4.415, 20.07], [2.11, 8.266, 21.862], [10.248, 3.268, 17.0], [5.611, 6.795, 23.259], [6.065, 6.116, 14.964], [1.079, 4.503, 16.162], [5.608, 1.542, 23.25], [1.293, 5.086, 14.008], [3.679, 4.151, 20.15], [0.352, 0.248, 23.619], [0.511, 7.819, 17.954], [7.226, 9.796, 20.003], [2.211, 5.514, 19.398], [3.956, 6.332, 18.902], [10.369, 10.289, 14.985], [1.571, 9.442, 17.823], [7.356, 5.499, 23.637], [9.108, 6.796, 23.258], [3.856, 2.688, 23.679], [3.86, 4.133, 22.153], [2.107, 0.294, 21.667], [3.52, 4.511, 15.934], [3.86, 5.498, 23.628], [2.561, 1.404, 17.764], [0.662, 7.68, 14.102], [9.705, 7.948, 16.492], [0.682, 1.176, 16.566], [5.904, 5.156, 13.448], [9.205, 3.516, 18.936], [7.886, 8.553, 14.35], [9.085, 5.786, 18.251], [1.799, 2.737, 15.364], [9.818, 5.586, 15.31], [6.987, 9.383, 12.562], [7.845, 6.431, 16.272], [6.142, 5.776, 17.572], [1.279, 9.32, 14.298], [0.226, 1.416, 19.354], [4.296, 6.53, 16.429], [2.474, 3.361, 13.364], [7.248, 8.518, 17.15], [9.589, 2.332, 10.364], [4.103, 1.582, 13.402], [4.877, 9.709, 14.144]]}, "structure_after_r2SCAN": {"cell_angstrom": [10.5, 10.5, 29.0], "elements": "O O Si O O O O Si O O O Si O O O Si O Si Si O O O O O O O Si O Si Si O O O Si O O Si O Si O Si O O O O Si O O Si O Si O O O O Si O O Si O O Si Si O O Si Si O Si Si O O O Hf O Hf O Hf Hf Hf Hf Hf O O O O O Hf O O O O O O O Hf O Hf O Hf O Hf O O Hf O Hf O Hf O O O Hf O O O O Hf O O O O O Hf O Hf Hf O O O Hf O Hf O O O O Hf O Hf O O O O O O Eu Ga Eu O O O O Eu Eu O Ga O Eu Eu O O O O", "tags": "01110110011110011111010011011001010100000110011000001100011110110000110111122212122222121112121122212221112212111122212212121121121111112222212111111111111111111111", "positions_angstrom": [[8.967, 6.445, 8.362], [4.255, 5.205, 12.317], [5.771, 1.967, 12.906], [5.084, 6.633, 10.009], [9.405, 0.626, 8.248], [9.136, 5.012, 10.456], [2.513, 10.497, 14.947], [9.169, 3.607, 6.493], [5.308, 5.463, 5.534], [5.507, 2.122, 11.294], [9.516, 6.232, 12.664], [8.43, 6.033, 11.495], [3.293, 7.586, 14.585], [7.286, 8.563, 8.125], [1.901, 3.538, 7.775], [2.276, 8.612, 11.129], [0.661, 8.71, 11.2], [2.019, 4.317, 9.155], [10.34, 9.703, 10.222], [9.808, 8.717, 9.041], [4.008, 9.13, 7.614], [3.582, 4.735, 9.344], [6.119, 5.39, 7.967], [0.86, 5.498, 9.035], [2.882, 9.419, 9.882], [0.822, 0.529, 10.178], [3.455, 10.267, 8.61], [7.022, 5.592, 12.04], [3.983, 8.465, 13.504], [6.698, 5.622, 6.415], [3.082, 10.198, 5.452], [2.762, 7.067, 11.124], [2.336, 0.606, 7.786], [0.097, 6.238, 13.876], [7.866, 4.524, 6.068], [6.867, 0.854, 13.242], [9.377, 0.523, 6.621], [7.292, 7.122, 6.059], [1.704, 3.716, 6.172], [3.676, 7.601, 5.319], [1.979, 0.696, 6.191], [2.752, 9.213, 12.6], [5.682, 0.254, 18.378], [3.804, 6.419, 7.499], [4.608, 0.813, 9.133], [4.038, 0.483, 14.651], [7.166, 1.46, 9.43], [8.884, 2.026, 6.168], [8.414, 7.812, 9.036], [9.402, 3.874, 8.078], [4.685, 5.792, 8.69], [0.396, 0.261, 6.043], [1.633, 3.244, 10.306], [1.053, 2.06, 12.411], [2.661, 4.949, 5.609], [9.754, 5.168, 8.983], [0.123, 4.007, 5.81], [1.764, 6.279, 17.157], [8.714, 1.168, 9.653], [4.958, 7.754, 12.382], [8.11, 7.48, 10.637], [7.172, 8.71, 6.492], [0.644, 2.032, 10.877], [5.964, 9.996, 10.838], [8.358, 9.813, 6.122], [4.127, 9.036, 5.998], [3.829, 6.07, 5.916], [2.122, 2.226, 5.615], [4.29, 6.554, 11.43], [5.803, 0.933, 10.207], [5.762, 9.239, 5.826], [8.906, 10.365, 10.735], [4.57, 8.739, 17.258], [5.687, 5.252, 19.204], [5.953, 3.345, 13.688], [3.943, 9.394, 21.942], [0.442, 5.513, 23.422], [2.19, 1.558, 23.045], [9.077, 0.247, 19.198], [7.439, 4.15, 21.952], [6.087, 8.661, 18.689], [2.192, 6.81, 23.05], [9.182, 5.56, 21.47], [7.444, 7.958, 23.476], [9.179, 0.31, 21.459], [0.441, 7.956, 23.472], [2.326, 3.899, 17.909], [0.441, 4.147, 21.947], [6.994, 7.005, 19.614], [9.841, 8.798, 19.133], [9.13, 0.483, 17.212], [5.694, 8.28, 21.661], [3.8, 1.441, 19.777], [2.19, 5.559, 21.466], [4.604, 1.274, 15.913], [8.697, 9.534, 15.832], [7.439, 2.705, 23.474], [7.441, 9.396, 21.942], [9.188, 3.034, 21.658], [9.004, 6.979, 19.744], [9.19, 8.28, 21.658], [0.44, 9.395, 21.943], [7.436, 0.263, 23.416], [0.718, 4.066, 19.875], [3.617, 10.197, 18.249], [0.755, 6.848, 19.558], [9.187, 1.559, 23.044], [5.69, 3.033, 21.66], [2.087, 2.43, 19.452], [5.693, 5.562, 21.468], [5.33, 3.228, 18.147], [7.828, 1.778, 19.335], [3.868, 2.967, 16.758], [4.107, 9.173, 19.834], [3.943, 0.26, 23.415], [2.193, 3.03, 21.655], [0.442, 2.703, 23.467], [5.796, 1.777, 19.556], [5.688, 0.31, 21.456], [3.942, 7.955, 23.472], [7.32, 4.242, 19.89], [2.192, 8.28, 21.658], [10.347, 3.349, 16.836], [5.693, 6.809, 23.055], [6.046, 6.195, 14.813], [1.173, 4.572, 16.028], [5.689, 1.556, 23.045], [1.297, 5.105, 13.847], [3.768, 4.186, 19.954], [0.433, 0.262, 23.415], [0.694, 7.92, 17.797], [7.499, 9.569, 19.885], [2.297, 5.564, 19.243], [4.023, 6.444, 18.795], [10.325, 10.328, 14.807], [1.76, 9.522, 17.654], [7.438, 5.513, 23.432], [9.19, 6.81, 23.054], [3.938, 2.702, 23.474], [3.941, 4.147, 21.949], [2.188, 0.308, 21.462], [3.568, 4.57, 15.661], [3.941, 5.512, 23.424], [2.633, 1.499, 17.643], [0.671, 7.721, 13.887], [9.843, 8.088, 16.404], [0.727, 1.207, 16.441], [5.883, 5.123, 13.394], [9.26, 3.55, 18.804], [7.88, 8.467, 14.417], [9.129, 5.855, 18.181], [1.944, 2.786, 15.277], [9.938, 5.673, 15.269], [7.115, 9.304, 12.511], [7.896, 6.538, 16.113], [6.189, 5.835, 17.417], [1.257, 9.358, 14.189], [0.284, 1.482, 19.176], [4.297, 6.627, 16.336], [2.614, 3.436, 13.217], [7.378, 8.582, 17.167], [9.598, 2.326, 10.376], [4.172, 1.533, 13.382], [4.893, 9.671, 14.105]]}, "run_times": ["melt and quench of 2 cells with the learned potential PET-MAD, 64 runs (164 atoms): 2,820 to 4,438 s each on 4 vCPUs (AMD EPYC, Intel Xeon).", "r²SCAN relaxation in VASP, 128 runs (164 atoms): 998 to 4,667 s each on 16 vCPUs (AMD EPYC, Intel Xeon).", "HSE06 single point in VASP, 4 runs (164 atoms): 1,735 to 1,908 s each on 16 vCPUs (AMD EPYC, Intel Xeon)."]}